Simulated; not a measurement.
{"formula": "Y6PtTe3Se2", "space_group": "C2/m", "property": "band gap", "method": {"name": "HSE06, without phonons or spin–orbit coupling", "program": "dft", "known_error": "In our tests HSE06 left no gap in two magnets that are measured to have one of about 1 eV or more."}, "notes": ["The calculation keeps the crystal's symmetry, so it could miss a gap that needs orbitals or charges to order, or atoms to pair."], "caution": "The crystal's structure or ground state is in some doubt; see the notes after the results.", "values": {"band_gap_eV": 0.0}, "structure": {"cell": {"a": 18.57, "b": 4.129, "c": 8.633, "beta": 104.42}, "sites": [["Y", "4i", 0.1547, 0, 0.0919], ["Y", "4i", 0.1712, 0, 0.5683], ["Y", "4i", 0.4981, 0, 0.781], ["Pt", "2a", 0, 0, 0], ["Te", "2c", 0, 0, 0.5], ["Te", "4i", 0.3275, 0, 0.1686], ["Se", "4i", 0.3318, 0, 0.6635]], "relaxed_in": "r²SCAN+rVV10", "starting_structure": "a calculated one from the Alexandria database"}, "ground_state": {"method": "r²SCAN+rVV10", "program": "dft", "energy_above_hull_meV_per_atom": 27, "band_gap_eV": 0.0, "band_gap_with_spin_orbit_eV": 0.0, "magnetic_order": "ferromagnetic", "kind_of_order_is_decided_in_this_method": false}, "notes_on_the_results": {"notes": ["Neither spin has a gap at the Fermi level in HSE06.", "The remaining notes are on the crystal's structure and ground state.", "DFT often gives a metal weak moments that the real one lacks, so this one's may not be real."]}, "run_times": {"this_property": ["HSE06 single point with band energies (12 atoms, 80 k-points, bands at 12 k-points, spin-polarised): 70 s on 32 vCPUs (AMD EPYC).", "PBEsol+U single point (12 atoms, 10 k-points, spin-polarised): 13 s on 4 vCPUs (AMD EPYC).", "HSE06 single point (12 atoms, 80 k-points, spin-polarised): 2.7 min on 32 vCPUs (AMD EPYC).", "Together these used 2.1 vCPU-hours."]}}